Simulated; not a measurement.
{"formula": "Ir", "space_group": "Fm-3m", "property": "magnetic order and moments", "units": {"net spin moment": "μB per formula unit"}, "notes": ["The measured volume is a single paper's, mostly at room temperature, and other papers' can differ from it by 1 or 2%.", "A ground state's magnetic order is among collinear orders.", "A ground state's net spin moment is of the spins alone.", "A hybrid's magnetic order is among a few collinear orders from r²SCAN's search.", "The starting structure is a measured one from the Crystallography Open Database, with 1 atom in the primitive cell.", "A method without structure_from relaxed the crystal itself. Its time sums all of its runs on this crystal, with any search of magnetic orders. A method with structure_from starts from that ground state, whose runs its time leaves out, and so does one with relaxed_again_from, which then relaxes the crystal by its own method. Runs on elements and free atoms, which many crystals share, are mostly left out too. Machines differ, so like runs' times can differ severalfold. K-points are counted before symmetry."], "calculated": {"the local density approximation": [{"method": "LDA", "program": "our DFT code", "values": {"magnetic order": "none", "net spin moment": 0.0}, "volume_above_measured_percent": -2.2, "vCPU_hours": 0.026, "longest_run": "Our DFT code, LDA single point (2 atoms, 2,048 k-points, spin-polarised, light settings): 8 s on 4 vCPUs (Intel Xeon)"}], "GGAs": [{"method": "AM05", "program": "VASP 6.6.1", "values": {"magnetic order": "none", "net spin moment": 0.0}, "volume_above_measured_percent": -1.5}, {"method": "BLYP", "program": "our DFT code", "values": {"magnetic order": "none", "net spin moment": 0.0}, "volume_above_measured_percent": 7.8, "vCPU_hours": 0.032, "longest_run": "Our DFT code, BLYP relaxation (1 atom, 18×18×18 k-mesh, 6 steps): 8 s on 4 vCPUs (Intel Xeon)"}, {"method": "PBE", "program": "our DFT code", "values": {"magnetic order": "none", "net spin moment": 0.0}, "volume_above_measured_percent": 2.5, "vCPU_hours": 0.03, "longest_run": "Our DFT code, PBE relaxation (1 atom, 18×18×18 k-mesh, 5 steps): 6 s on 4 vCPUs (Intel Xeon)"}, {"method": "PBEsol", "program": "our DFT code", "values": {"magnetic order": "none", "net spin moment": 0.0}, "volume_above_measured_percent": -0.7, "vCPU_hours": 0.024, "longest_run": "Our DFT code, PBEsol single point (2 atoms, 2,048 k-points, spin-polarised, light settings): 5 s on 4 vCPUs (Intel Xeon)"}, {"method": "revPBE", "program": "our DFT code", "values": {"magnetic order": "none", "net spin moment": 0.0}, "volume_above_measured_percent": 3.4, "vCPU_hours": 0.03, "longest_run": "Our DFT code, revPBE relaxation (1 atom, 18×18×18 k-mesh, 5 steps): 8 s on 4 vCPUs (Intel Xeon)"}, {"method": "RPBE", "program": "our DFT code", "values": {"magnetic order": "none", "net spin moment": 0.0}, "volume_above_measured_percent": 3.7, "vCPU_hours": 0.029, "longest_run": "Our DFT code, RPBE relaxation (1 atom, 24×24×24 k-mesh, 4 steps): 9 s on 4 vCPUs (Intel Xeon)"}], "GGAs with dispersion forces": [{"method": "BEEF-vdW", "program": "VASP 6.6.1", "values": {"magnetic order": "none", "net spin moment": 0.0}, "volume_above_measured_percent": 3.5}, {"method": "optB86b-vdW", "program": "VASP 6.6.1", "values": {"magnetic order": "none", "net spin moment": 0.0}, "volume_above_measured_percent": 1.1}, {"method": "optB88-vdW", "program": "VASP 6.6.1", "values": {"magnetic order": "none", "net spin moment": 0.0}, "volume_above_measured_percent": 3.2}, {"method": "PBE+D3", "program": "our DFT code", "values": {"magnetic order": "none", "net spin moment": 0.0}, "volume_above_measured_percent": 0.1, "vCPU_hours": 0.027, "longest_run": "Our DFT code, PBE+D3 relaxation (1 atom, 18×18×18 k-mesh, 5 steps): 7 s on 4 vCPUs (Intel Xeon)"}, {"method": "rev-vdW-DF2", "program": "VASP 6.6.1", "values": {"magnetic order": "none", "net spin moment": 0.0}, "volume_above_measured_percent": 1.3}, {"method": "revPBE+D3", "program": "our DFT code", "values": {"magnetic order": "none", "net spin moment": 0.0}, "volume_above_measured_percent": -1.1, "vCPU_hours": 0.037, "longest_run": "Our DFT code, revPBE+D3 relaxation (1 atom, 18×18×18 k-mesh, 6 steps): 9 s on 4 vCPUs (Intel Xeon)"}, {"method": "rVV10", "program": "VASP 6.6.1", "values": {"magnetic order": "none", "net spin moment": 0.0}, "volume_above_measured_percent": 6.0}, {"method": "vdW-DF-cx", "program": "VASP 6.6.1", "values": {"magnetic order": "none", "net spin moment": 0.0}, "volume_above_measured_percent": -0.1}, {"method": "vdW-DF2", "program": "VASP 6.6.1", "values": {"magnetic order": "none", "net spin moment": 0.0}, "volume_above_measured_percent": 11.7}, {"method": "vdW-DF3-opt2", "program": "VASP 6.6.1", "values": {"magnetic order": "none", "net spin moment": 0.0}, "volume_above_measured_percent": 1.1}], "meta-GGAs": [{"method": "LAK", "program": "VASP 6.6.1", "values": {"magnetic order": "none", "net spin moment": 0.0}, "volume_above_measured_percent": 2.8}, {"method": "MS2", "program": "VASP 6.6.1", "values": {"magnetic order": "none", "net spin moment": 0.0}, "volume_above_measured_percent": -1.5}, {"method": "OFR2", "program": "VASP 6.6.1", "values": {"magnetic order": "none", "net spin moment": 0.0}, "volume_above_measured_percent": -0.4}, {"method": "revTPSS", "program": "VASP 6.6.1", "values": {"magnetic order": "none", "net spin moment": 0.0}, "volume_above_measured_percent": -1.0}, {"method": "r²SCAN", "program": "our DFT code", "values": {"magnetic order": "none", "net spin moment": 0.0}, "volume_above_measured_percent": 0.4, "vCPU_hours": 0.038, "longest_run": "Our DFT code, r²SCAN single point (2 atoms, 2,048 k-points, spin-polarised, light settings): 9 s on 4 vCPUs (AMD EPYC)"}, {"method": "r²SCAN", "program": "VASP 6.6.1", "values": {"magnetic order": "none", "net spin moment": 0.0}, "volume_above_measured_percent": 0.3}, {"method": "r²SCAN+D3", "program": "our DFT code", "values": {"magnetic order": "none", "net spin moment": 0.0}, "volume_above_measured_percent": -0.6, "vCPU_hours": 0.04, "longest_run": "Our DFT code, r²SCAN+D3 single point (2 atoms, 2,048 k-points, spin-polarised, light settings): 10 s on 4 vCPUs (AMD EPYC)"}, {"method": "r²SCAN+D4", "program": "our DFT code", "values": {"magnetic order": "none", "net spin moment": 0.0}, "volume_above_measured_percent": -0.3, "vCPU_hours": 0.053, "longest_run": "Our DFT code, r²SCAN+D4 relaxation (1 atom, 24×24×24 k-mesh, 4 steps): 13 s on 4 vCPUs (Intel Xeon)"}, {"method": "r²SCAN+rVV10", "program": "our DFT code", "values": {"magnetic order": "none", "net spin moment": 0.0}, "volume_above_measured_percent": -0.4, "vCPU_hours": 0.04, "longest_run": "Our DFT code, r²SCAN+rVV10 single point (2 atoms, 2,048 k-points, spin-polarised, light settings): 7 s on 4 vCPUs (AMD EPYC)"}, {"method": "SCAN", "program": "VASP 6.6.1", "values": {"magnetic order": "none", "net spin moment": 0.0}, "volume_above_measured_percent": -2.0}], "hybrid functionals": [{"method": "B3LYP", "program": "our DFT code", "values": {"magnetic order": "none", "net spin moment": 0.0}, "volume_above_measured_percent": 3.7, "vCPU_hours": 1.5, "longest_run": "Our DFT code, B3LYP relaxation (1 atom, 14×14×14 k-mesh, 5 steps): 2.1 min on 16 vCPUs (AMD EPYC)"}, {"method": "HSE06", "program": "our DFT code", "values": {"magnetic order": "none", "net spin moment": 0.0}, "volume_above_measured_percent": -1.1, "vCPU_hours": 0.59, "longest_run": "Our DFT code, HSE06 relaxation (1 atom, 14×14×14 k-mesh, 5 steps): 57 s on 16 vCPUs (AMD EPYC)"}, {"method": "HSE06+D3", "program": "our DFT code", "values": {"magnetic order": "none", "net spin moment": 0.0}, "volume_above_measured_percent": -4.0, "vCPU_hours": 0.81, "longest_run": "Our DFT code, HSE06+D3 relaxation (1 atom, 15×15×15 k-mesh, 5 steps): 78 s on 16 vCPUs (Intel Xeon)"}, {"method": "HSEsol", "program": "our DFT code", "values": {"magnetic order": "none", "net spin moment": 0.0}, "volume_above_measured_percent": -2.8, "vCPU_hours": 0.71, "longest_run": "Our DFT code, HSEsol relaxation (1 atom, 14×14×14 k-mesh, 5 steps): 79 s on 16 vCPUs (AMD EPYC)"}, {"method": "PBE0", "program": "our DFT code", "values": {"magnetic order": "none", "net spin moment": 0.0}, "volume_above_measured_percent": -1.1, "vCPU_hours": 8.1, "longest_run": "Our DFT code, PBE0 single point (1 atom, 17×17×17 k-mesh, spin-polarised): 5.8 min on 16 vCPUs (Intel Xeon)", "notes_on_the_results": {"notes": ["Our DFT code warns that on 4,913 points the held run is probably on a saddle, so a held moment may lie lower there than is given."]}}, {"method": "r²SCAN0", "program": "our DFT code", "values": {"magnetic order": "none", "net spin moment": 0.0}, "volume_above_measured_percent": -2.1, "vCPU_hours": 0.89, "longest_run": "Our DFT code, r²SCAN0 relaxation (1 atom, 14×14×14 k-mesh, 5 steps): 82 s on 16 vCPUs (AMD EPYC)"}, {"method": "r²SCANh", "program": "our DFT code", "values": {"magnetic order": "none", "net spin moment": 0.0}, "volume_above_measured_percent": -0.7, "vCPU_hours": 0.91, "longest_run": "Our DFT code, r²SCANh single point (1 atom, 14×14×14 k-mesh, spin-polarised): 85 s on 16 vCPUs (AMD EPYC)"}]}}